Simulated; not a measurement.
{"formula": "RbK2LuV2O8", "space_group": "P-3m1", "property": "relaxed structure and formation energy", "method": {"name": "r²SCAN", "program": "dft", "known_error": "On oxides and halides in our tests, it missed measured formation enthalpies by 0.07 eV per atom and volumes by 1% on average. Its competing phases and elements may have used any of our builds. Put on one zero, their energies agreed within 0.13 meV per atom in nine of ten, but about one magnetic run in fifty ended in another state."}, "notes": ["A learned potential took the relaxation's first steps, and DFT finished it. No distortion of lower symmetry was looked for, except any that an order of spins or orbitals brings, so the crystal may be unstable against one.", "The hull is built from a list of measured and predicted phases of these elements, in the same method. Most of those were relaxed by a learned potential and then loosely by DFT, which in a few left the potential's cell as it was.", "In our tests the cohesive energies of 22 transition metals missed by 0.4 eV per atom on average, and a compound carries its elements' errors in proportion.", "A label such as O1 counts that element's sites, in the structure's order.", "Our list of phases has no other structure of this formula, so none was compared.", "The relaxed crystal is itself among the listed phases, one from the Materials Project.", "In a chromate or an alkali metal's vanadate, the gap in r²SCAN can be too wide, as four were by 15 to 23% in our tests."], "values": {"formation_energy_eV_per_atom": -2.805, "energy_above_hull_meV_per_atom": 0, "cohesive_energy_eV_per_atom": 5.58, "band_gap_eV": 3.8, "gap_is_direct": false, "least_direct_gap_eV": 3.9, "density_g_per_cm3": 4.15, "volume_Å3_per_atom": 16.26, "magnetic_order": "none", "dimensions_of_bonding": 3, "is_polar": false, "nearest_neighbours_Å": {"V–O": 1.65, "Lu–O": 2.2, "K–O": 2.6, "Rb–O": 3.06}, "neighbours": {"Rb": "12 O (6 at 3.06 and 6 at 3.41 Å)", "K": "10 O (1 at 2.60, 6 at 2.95 and 3 at 3.18 Å)", "Lu": "6 O at 2.20 Å [LuO₆ octahedron]", "V": "4 O (1 at 1.65 and 3 at 1.73 Å) [VO₄ tetrahedron]", "O1": "1 V at 1.65 Å, 1 K at 2.60 Å and 3 Rb at 3.41 Å", "O2": "1 V at 1.73 Å, 1 Lu at 2.20 Å, 3 K (2 at 2.95 and 1 at 3.18 Å) and 1 Rb at 3.06 Å"}, "shortest_distances_of_other_pairs_Å": {"K–V": 3.34, "K–Lu": 3.69, "Rb–Lu": 3.8, "Rb–V": 3.89, "Lu–V": 3.9}, "lowest_mixture_of_other_formulas": [{"formula": "K3LuV2O8", "space_group": "P-3m1", "share_of_atoms": 0.667, "formation_energy_eV_per_atom": -2.797}, {"formula": "Rb3LuV2O8", "space_group": "P-3m1", "share_of_atoms": 0.333, "formation_energy_eV_per_atom": -2.79, "structure_is_by_analogy": true}], "energy_above_that_mixture_meV_per_atom": -11}, "structure": {"cell": {"a": 5.884, "c": 7.593}, "sites": [["Rb", "1a", 0, 0, 0], ["K", "2d", "1/3", "2/3", 0.311], ["Lu", "1b", 0, 0, 0.5], ["V", "2d", "1/3", "2/3", 0.7514], ["O", "2d", "1/3", "2/3", 0.9685], ["O", "6i", 0.174, 0.826, 0.6711]], "relaxed_in": "r²SCAN", "before_relaxation": {"source": "a calculated one from the Materials Project", "space_group": "P-3m1", "cell": {"a": 5.964, "c": 7.769}, "sites": [["Rb", "1a", 0, 0, 0], ["K", "2d", "1/3", "2/3", 0.2985], ["Lu", "1b", 0, 0, 0.5], ["V", "2d", "1/3", "2/3", 0.7456], ["O", "2d", "1/3", "2/3", 0.9624], ["O", "6i", 0.1723, 0.8277, 0.6684]]}}, "notes_on_the_results": {"notes": ["Through its 6 O, Lu shares corners with 6 V. Through its 4 O, V shares corners with 3 Lu. That count leaves out Rb and K.", "The formation energy is relative to bcc Rb, bcc K, hcp Lu (ferromagnetic in r²SCAN, unlike the real metal; the moments lower that metal by about 25 meV per Lu atom), bcc V and O₂ molecules.", "No moments survive from a start with parallel spins.", "The band gap is indirect, from M to Γ. The least direct gap lies at Γ."]}, "run_times": {"relaxation_and_ground_state": ["r²SCAN single point, 2 runs (14 atoms): 8 s (240 k-points) and 13 s (48 k-points, spin-polarised) on 4 vCPUs.", "r²SCAN relaxation (14 atoms, 48 k-points, 6 steps): 10 s on 16 vCPUs (AMD EPYC).", "r²SCAN single point with band energies, 3 runs (14 atoms, 48 k-points): from 9 s (bands at 6 k-points) to 11 s (bands at 10 k-points) on 4 vCPUs, summing to 31 s.", "Together these used 6.1 vCPU-minutes."]}}